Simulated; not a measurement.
{"formula": "BaV2(P2O7)2", "space_group": "C2/c", "property": "a calculation that gave no result", "of": {"calculation": "magnetocrystalline anisotropy", "settings": {"functional": "r2SCAN", "self-consistent": false}}, "method": {"name": "magnetocrystalline anisotropy, for the crystal as relaxed in r²SCAN+U (U = 1 eV on V)", "program": "dft"}, "notes": ["The remaining notes are on the crystal's structure and ground state.", "A real form can lie above another if it is made at high pressure or temperature. DFT can also misrank two forms, as r²SCAN puts rutile above anatase, and hcp Co above bcc.", "In our tests on oxides, the gap in r²SCAN with a U missed measured ones by 0.5 eV on average, and was about as often too wide as too narrow.", "r²SCAN+U can choose the wrong magnetic order, or give one to a crystal that really has none."], "caution": "The crystal's structure or ground state is in some doubt; see the notes after the results.", "structure": {"cell": {"a": 10.663, "b": 10.467, "c": 9.731, "beta": 102.7}, "sites": [["Ba", "4c", 0.25, 0.25, 0], ["V", "4a", 0, 0, 0], ["V", "4e", 0, 0.4512, 0.25], ["P", "8f", 0.0603, 0.3107, 0.5568], ["P", "8f", 0.2192, 0.0436, 0.2999], ["O", "8f", 0.0232, 0.1741, 0.5819], ["O", "8f", 0.0328, 0.4006, 0.8915], ["O", "8f", 0.0669, 0.3342, 0.4054], ["O", "8f", 0.1294, 0.0831, 0.164], ["O", "8f", 0.153, 0.0085, 0.4175], ["O", "8f", 0.1828, 0.4407, 0.2098], ["O", "8f", 0.1999, 0.3264, 0.6561]], "relaxed_in": "r²SCAN+U (U = 1 eV on V)", "starting_structure": "a measured one from the Crystallography Open Database"}, "ground_state": {"method": "r²SCAN+U", "program": "dft", "energy_above_hull_meV_per_atom": 6, "magnetic_order": "ferrimagnetic"}, "notes_on_the_results": {"notes": ["The anisotropy is not settled, since the spins' response to spin–orbit coupling comes out unstable. An unstable response may be the method's fault, or the calculated collinear order may be no minimum.", "The remaining notes are on the crystal's structure and ground state.", "The crystal lies 6 meV per atom above another structure of this formula, one from the Materials Project in space group P-1."]}, "run_times": {"this_calculation": ["r²SCAN single point with force-theorem magnetic anisotropy, stopped by an error, 3 runs (42 atoms, 18 k-points, spin-polarised): 91 s to 3.6 min each on 16 vCPUs (AMD EPYC), summing to 6.9 min."]}}